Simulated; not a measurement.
{"formula": "Cu2HgSnS4", "space_group": "I-42m", "property": "surface energy and work function", "of": {"face": "(1 0 1)", "termination": "half a plane of Hg, with S at 0.59 Å beneath it as cut"}, "method": {"name": "r²SCAN on a slab", "program": "dft", "known_error": "In our r²SCAN tests, work functions were 0.2 eV too low on average and up to 0.7 (37 faces of 16 crystals), and five elements' mean surface energies within 21% of measurement; compounds' are untested."}, "notes": ["The surface stress is rough: in our test on one face of a metal, it went from 0.8 to 1.9 N/m with the mesh and the thickness.", "The cut leaves half of one plane on each side, and a face that ends in a whole plane can have very different values.", "The cut breaks 5.8 Cu–S (2.31 Å) and 5.8 Hg–S (2.57 Å) bonds per nm², for the two new faces together.", "The slab is bare and stoichiometric. A learned potential (PET-OMat) chose its cut and starting positions, from which r²SCAN relaxed it. A reconstruction may have been missed, and no other thickness was tried.", "The values leave out spin–orbit coupling.", "The remaining notes are on the crystal's structure and ground state.", "r²SCAN puts Cu's and Ag's filled d levels too high, so such a compound's gap is typically 0.6 to 1.1 eV too narrow, and can close."], "caution": "Some of these results are doubtful; see the notes after them.", "values": {"surface_energy_J_per_m2": 0.46, "work_function_eV": null, "tensile_surface_stress_averaged_over_directions_N_per_m": -0.2, "outer_atoms_move_out_from_slab_middle_A": {"Hg": -0.96}}, "structure": {"cell": {"a": 5.587, "c": 10.931}, "sites": [["Cu", "4d", 0, 0.5, 0.25], ["Hg", "2a", 0, 0, 0], ["Sn", "2b", 0, 0, 0.5], ["S", "8i", 0.2399, 0.2399, 0.3588]], "relaxed_in": "r²SCAN", "starting_structure": "a calculated one from the Materials Project", "slab": {"atoms": 48, "thickness_A": 14.9, "surface_cell": {"a": 5.59, "b": 12.28, "gamma": 90.0}}}, "ground_state": {"method": "r²SCAN", "program": "dft", "energy_above_hull_meV_per_atom": 6, "magnetic_order": "none"}, "notes_on_the_results": {"notes": ["The crystal has next to no gap, but the slab has one of 0.51 eV, and its Fermi level is taken at the middle of that. So its levels are unreliable, and aren't given as values.", "Relaxing moves Hg atoms by up to 1.0 Å, so the values are of a face that has rearranged, and may no longer end as it was cut.", "Another cut of this face gives 0.44 J/m², as the mean of its two sides.", "Another cut of this face gives 0.55 J/m², as the mean of its two sides."]}, "run_times": {"this_property": ["The learned potential PET-OMat, first guess at the structure, which DFT may not use (8 atoms): 14 s on 4 vCPUs (AMD EPYC).", "The learned potential PET-OMat, screening and relaxations of candidate slabs, 3 runs (at most 112 atoms): from 36 s (1 face) to 3.8 min (13 faces) on 16 vCPUs, summing to 5.3 min.", "r²SCAN relaxation in a fixed cell, 5 runs (cell with vacuum): from 78 s (24 atoms, 36 k-points, 4 steps) to 11 min (48 atoms, 24 k-points, 6 steps) on 16 vCPUs (AMD EPYC), summing to 23 min.", "r²SCAN single point, 7 runs: from 48 s (24 atoms, 100 k-points, cell with vacuum) to 8.4 min (48 atoms, 50 k-points, cell with vacuum) on 16 vCPUs (AMD EPYC), summing to 22 min.", "r²SCAN single point, 3 runs (8 atoms): from 2.5 min (1,200 k-points) to 4.8 min (1,260 k-points) on 4 vCPUs (AMD EPYC), summing to 11 min.", "r²SCAN single point with band energies, 3 runs (cell with vacuum): from 68 s (24 atoms, 100 k-points, bands at 28 k-points) to 19 min (48 atoms, 54 k-points, bands at 17 k-points) on 16 vCPUs (AMD EPYC), summing to 25 min.", "Together these used 21 vCPU-hours.", "These runs were for 5 cuts of its faces together."]}}